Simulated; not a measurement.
{"formula": "BaSr2(AsO4)2", "space_group": "R-3m", "property": "orbital make-up of the electronic states", "method": {"name": "r²SCAN, with Löwdin's projections of the states", "program": "our DFT code", "known_error": "In our tests on 61 crystals, our DFT code and VASP agreed within 0.05 eV on a centre and 1 point on a share nine times in ten, but another choice of orbitals often changes a share by 10 to 60% of itself, and typically moves a centre by 0.1 eV, or by 0.3 for an early metal's d and 0.7 for a metal's p."}, "notes": ["Our DFT code projects the states on free atoms' orbitals, made orthogonal by Löwdin's method, and our own script averages over energy, so counts and shares are approximate.", "A shell's centre is the mean energy of the middle 80% of its filled states, over all its element's atoms, and its marks are the means around their 10% and 90% points. Its count includes its share of the bonds, so a formally empty shell has one too.", "What a shell has below the lowest energy that is counted, as in the 2s bands of N, O and F, is left out, so its count can be short.", "Energies are from the valence-band top, and states are counted down to −12 eV, or −17 for Ba 5p and As 4s. A shell may have gaps between its marks, so its centre is a mean and needn't be a level. Weight in a distant band can pull a mark far out, and the centre too.", "The shares of the highest filled and the lowest empty state are means over any states that are degenerate with them. Those within 0.3 eV can differ, since a flatter band nearby can outweigh that state.", "The empty d shells of Ba and Sr are projected on for the shares, and not for the counts.", "The d shells of Ba and Sr are wide enough to take in part of the neighbours' states, so their weight in the filled states can be too high.", "These states are calculated without spin–orbit coupling, which would split Ba 5p.", "The remaining notes are on the crystal's structure and ground state.", "The gap in r²SCAN is typically 20 to 30% too narrow, by our tests."], "caution": "Some of these results are doubtful; see the notes after them.", "structure": {"cell": {"a": 5.638, "c": 20.449}, "sites": [["Ba", "3a", 0, 0, 0], ["Sr", "6c", 0, 0, 0.2048], ["As", "6c", 0, 0, 0.4092], ["O", "6c", 0, 0, 0.3265], ["O", "18h", 0.1629, 0.8371, 0.5625]], "relaxed_in": "r²SCAN", "starting_structure": "a calculated one, made by putting other elements into a structure from the Materials Project or the Crystallography Open Database and relaxing it with the learned potential PET-OMat"}, "values": {"filled_shells": {"Ba 5p": {"electrons_per_atom": 5.9, "centre_eV": -9.55, "lower_mark_eV": -9.6, "upper_mark_eV": -7.9}, "As 4s": {"electrons_per_atom": 0.5, "centre_eV": -7.41, "lower_mark_eV": -8.2, "upper_mark_eV": -7.3}, "As 4p": {"electrons_per_atom": 1.2, "centre_eV": -4.0, "lower_mark_eV": -4.5, "upper_mark_eV": -3.1}, "O 2p": {"electrons_per_atom": 5.1, "centre_eV": -1.69, "lower_mark_eV": -4.8, "upper_mark_eV": -0.3}}, "shares_within_0.3_eV_of_the_valence_band_top_percent": {"O 2p": 96, "Sr 4d": 1, "Ba 5d": 1, "the rest": 2}, "shares_within_0.3_eV_of_the_conduction_band_bottom_percent": {"O 2p": 18, "As 4s": 15, "Sr 4d": 1, "the rest": 65}, "shares_of_the_highest_filled_state_percent": {"O 2p": 98, "the rest": 1}, "shares_of_the_lowest_empty_state_percent": {"O 2p": 16, "As 4s": 15, "Sr 4d": 1, "the rest": 69}}, "ground_state": {"method": "r²SCAN", "program": "our DFT code", "energy_above_hull_meV_per_atom": 10, "magnetic_order": "none"}, "notes_on_the_results": {"notes": ["The highest energy at which Ba 5p holds most of the states is −9.39 eV, and the next band begins 1.45 eV above that.", "The rest of the states lies in shells that aren't named, such as most elements' outer s, or in no orbital, as between the atoms. At the conduction-band bottom it is so large that the named shells are a poor description. Most metals' empty p shells aren't projected on, so their neighbours' counts and shares take in part of that weight."]}, "run_times": {"this_property": ["Our DFT code, r²SCAN single point with density of states, 2 runs (13 atoms, 6×6×6 k-mesh, 12×12×12 k-mesh for the density of states): 14 to 15 s each on 16 vCPUs (AMD EPYC).", "Of these, the runs added for the analysis of the shells (methods run: r²SCAN) used 3.7 vCPU-minutes.", "Of these, the runs added for the analysis of the band edges (methods run: r²SCAN) used 4.0 vCPU-minutes.", "A calculation may also rest on runs that weren't added for it."]}}